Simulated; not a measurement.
{"formula": "GaCrNbO6", "space_group": "P4_2nm", "property": "refractive index and optical absorption", "method": {"name": "r²SCAN+U by independent particles, moved to HSE06's gap, without excitons, local fields, phonons or spin–orbit coupling", "program": "dft", "known_error": "We have no test on magnets, and in our tests on 54 other crystals with direct gaps over 1.2 eV, it missed the refractive index measured below the gap by 3% on average."}, "notes": ["HSE06 can hold up moments and open a false gap in a compound that is really a metal, as many with one d electron or a mixed valence are.", "The onsets share the error of HSE06's gap. In our tests on 44 magnetic insulators of 3d metals, HSE06 missed the measured gap, mostly an edge of absorption, by 0.7 eV on average, and was usually too wide.", "Coordinates of k are in the reciprocal axes of the conventional cell.", "The remaining notes are on the crystal's structure and ground state.", "r²SCAN+U can choose the wrong magnetic order, or give one to a crystal that really has none."], "caution": "Some of these results are doubtful; see the notes after them.", "structure": {"cell": {"a": 4.561, "c": 8.978}, "sites": [["Ga", "2a", 0, 0, 0], ["Cr", "2a", 0, 0, 0.3317], ["Nb", "2a", 0, 0, 0.6619], ["O", "4c", 0.1935, 0.1935, 0.1713], ["O", "4c", 0.1969, 0.1969, 0.4977], ["O", "4c", 0.2065, 0.2065, 0.8326]], "relaxed_in": "r²SCAN+U (U = 1 eV on Cr)", "starting_structure": "a calculated one from the Alexandria database"}, "values": {"refractive_index_at_long_wavelengths": 2.49, "electronic_permittivity": 6.22, "refractive_index_at_589_nm": 2.84, "refractive_index_at_589_nm_by_polarisation": {"across c": 2.82, "along c": 2.87}, "birefringence_at_long_wavelengths": 0.04, "birefringence_at_589_nm": 0.052, "abbe_number": null, "onset_of_direct_absorption_at_1_per_μm_eV": 1.78, "onset_above_band_gap_eV": 0.0, "onset_of_direct_absorption_at_10_per_μm_eV": 2.28, "direct_absorption_at_589_nm_per_μm": 4.8, "efficiency_of_an_ideal_solar_cell_0.5_μm_thick_by_direct_absorption_percent": 27.2}, "ground_state": {"method": "r²SCAN+U", "program": "dft", "energy_above_hull_meV_per_atom": 67, "magnetic_order": "ferromagnetic"}, "notes_on_the_results": {"notes": ["Every transition is moved up by 1.27 eV, which makes the least direct gap 1.78 eV, as in HSE06. That is also its band gap.", "The transition across r²SCAN+U's least direct gap, at a point near k = (0, 0, 0.42), is weak: its Kane energy 2|p|²/m is 0.06 eV, as a mean over polarisations (0.09 across c and 0.00 along c). That is summed over the 2 transitions within about 0.03 eV of the lowest. The first transition at that point whose mean Kane energy is 1 eV or more lies 2.79 eV higher.", "Some polarisation reaches 1 per μm at 1.78 eV, and at 1.92 eV all of them do, a spread of 0.14 eV. By axis, it is first reached at 1.78 eV across c and 1.92 eV along c.", "Up to 9 eV, the mean ε₂, smoothed by 0.1 eV, has peaks of 4.4 at 2.8 eV and 7.8 at 6.1 eV.", "Light of 589 nm lies above the direct gap, so the index there is the real part of a complex one, which we haven't tested and which can change fast with the wavelength. The mean index rises by 0.1976 from 656 to 486 nm, for an Abbe number of 9.3, which doesn't count, since the crystal absorbs at or near those wavelengths.", "Sunlight (AM1.5G) offers 20.3 mA/cm² above the band gap of 1.78 eV, of which a film 500 nm thick on a mirror, with no reflection at its front, absorbs 20.0. With only the radiative loss of a perfect absorber with that gap, a film's efficiency would be 27.2%. That is as uncertain as the absorption near the edge.", "The shift exceeds the gap that it corrects, so the strength of the absorption near the edge is uncertain. Where that absorption is strong, the index is uncertain too, even at long wavelengths. In a magnet one shift for all transitions is crude, and those within an ion's own shell, which colour many such crystals, are missing.", "The remaining notes are on the crystal's structure and ground state.", "In our tests on oxides of tetravalent or pentavalent Cr, so narrow a gap in r²SCAN with a U was typically a quarter of HSE06's. So it may be several times too narrow, though the only one that we could set against measurement was too wide."]}, "run_times": {"this_property": ["HSE06 single point with band energies (18 atoms, 75 k-points, bands at 5 k-points, spin-polarised): 1.8 min on 16 vCPUs (Intel Xeon).", "r²SCAN+U single point with independent-particle optics (18 atoms, 256 k-points, 144 bands, k·p interpolation between the k-points, spin-polarised): 47 s on 16 vCPUs (AMD EPYC).", "r²SCAN+U single point with independent-particle optics (18 atoms, 256 k-points, 1 k-point for the optics, 43 empty bands, spin-polarised): 36 s on 16 vCPUs (AMD EPYC).", "Together these used 50 vCPU-minutes."]}}